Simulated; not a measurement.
{"formula": "Zr3TiSb4", "space_group": "R3", "property": "orbital make-up of the electronic states", "method": {"name": "r²SCAN, with Löwdin's projections of the states", "program": "our DFT code", "known_error": "In our tests on 61 crystals, our DFT code and VASP agreed within 0.05 eV on a centre and 1 point on a share nine times in ten, but another choice of orbitals often changes a share by 10 to 60% of itself, and typically moves a centre by 0.1 eV, or by 0.3 for an early metal's d and 0.7 for a metal's p."}, "notes": ["Our DFT code projects the states on free atoms' orbitals, made orthogonal by Löwdin's method, and our own script averages over energy, so counts and shares are approximate.", "A shell's centre is the mean energy of the middle 80% of its filled states, over all its element's atoms, and its marks are the means around their 10% and 90% points. Its count includes its share of the bonds, so a formally empty shell has one too.", "Energies are from the Fermi level, and states are counted down to −17 eV. A shell may have gaps between its marks, so its centre is a mean and needn't be a level. Weight in a distant band can pull a mark far out, and the centre too.", "Densities of states are of both spins, and are converged to about 5%, except beside narrow peaks and in dips. Those at the Fermi level are averaged over about 0.1 eV, so beside a steep edge they take in its tail.", "The rest of the states lies in shells that aren't named, such as most elements' outer s, or in no orbital, as between the atoms. Most metals' empty p shells aren't projected on, so their neighbours' counts and shares take in part of that weight.", "These states are calculated without spin–orbit coupling, which would split Sb 5p."], "values": {"filled_shells": {"Zr 4d": {"electrons_per_atom": 3.2, "centre_eV": -2.1, "lower_mark_eV": -6.5, "upper_mark_eV": -0.4}, "Ti 3d": {"electrons_per_atom": 2.9, "centre_eV": -1.41, "lower_mark_eV": -4.5, "upper_mark_eV": -0.3}, "Sb 5s": {"electrons_per_atom": 1.6, "centre_eV": -9.85, "lower_mark_eV": -11.2, "upper_mark_eV": -6.2}, "Sb 5p": {"electrons_per_atom": 3.5, "centre_eV": -3.3, "lower_mark_eV": -5.8, "upper_mark_eV": -1.2}}, "states_at_the_fermi_level_per_eV_per_atom": 0.47, "mean_states_per_eV_per_atom_in_ranges_from_the_fermi_level": {"−1.5 to 0 eV": 0.74, "−0.3 to 0 eV": 0.49, "0 to 0.3 eV": 0.43, "0 to 1.5 eV": 0.72}, "shares_at_the_fermi_level_percent": {"Zr 4d": 52, "Ti 3d": 30, "Sb 5p": 13, "Sb 5s": 1, "the rest": 5}, "states_at_the_fermi_level_per_eV_per_atom_of_its_element": {"Zr 4d": 0.64, "Ti 3d": 1.1, "Sb 5s": 0.013, "Sb 5p": 0.12}}, "structure": {"cell": {"a": 7.951, "c": 9.691}, "sites": [["Zr", "9b", 0.0245, 0.7619, 0], ["Ti", "3a", 0, 0, 0.5218], ["Sb", "3a", 0, 0, 0.227], ["Sb", "9b", 0.1056, 0.3935, 0.4319]], "relaxed_in": "r²SCAN", "starting_structure": "a calculated one from the Open Quantum Materials Database"}, "ground_state": {"method": "r²SCAN", "program": "our DFT code", "energy_above_hull_meV_per_atom": 34, "magnetic_order": "none"}, "notes_on_the_results": {"notes": ["Within 1.5 eV of the Fermi level the density of states, per eV and atom and averaged over about 0.1 eV, is highest (1.10) at −1.20 eV. It stays above half of that from −1.83 to −0.33 eV, which reaches beyond those 1.5 eV. Within 1.5 eV of the Fermi level it is lowest (0.41) at +0.50 eV."]}, "run_times": {"this_property": ["Our DFT code, r²SCAN single point with density of states (8 atoms, 7×7×7 k-mesh, 12×12×12 k-mesh for the density of states): 38 s on 16 vCPUs (AMD EPYC)."]}}